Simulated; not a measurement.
{"material": "amorphous SiO₂/largely crystalline HfO₂ with an oxide layer of 50% Nb and 50% Ta", "family": "dipole layers between amorphous silica and largely crystalline hafnia", "design": {"dopant": "Nb", "codopant": "Ta", "share": 50}, "added_cations_1e14_per_cm2": {"Nb": 3.63, "Ta": 3.63}, "method": "Learned potentials made this structure. NEP89 quenched the two films, and PET-MAD relaxed them, and then, with every mass set to 25 u, melted the middle of the stack at 5000 K, held it at 3200 K for 4.5 ps, cooled it to 1400 K in 9 ps and then to 100 K, and relaxed it. r²SCAN at 500 eV (PAW, Γ point, dipole correction) then relaxed it for up to 12 steps, towards 0.12 eV/Å. Atoms tagged 0 stayed where the potentials put them, and those tagged 2 moved as one body. The undoped stacks' and crystalline oxides' values were calculated beforehand in the DFT code, with the same PAW files. A threshold shift is the vacuum step of a blank, which is the same stack with a layer of HfO₂, less this stack's.", "check_against_measurements": "This method missed its check: for six elements, differences between mean shifts were 0.32 V off, where 0.25 was allowed and predicting no change gives 0.44. That supports a large change's direction, and not its size. The other quantities are unchecked. No measured shift was compared for Nb.", "limits": "There is no silicon channel, gate metal or fixed charge, and the layer was put at the interface by hand. The potentials have no explicit long-range electrostatics. PET-MAD's energies favour large dipoles more than r²SCAN's do, so it probably exaggerates differences between layers. The slab's free faces can set its gap. The melt's height is fixed by an assumed volume for each oxide, which the added thickness mostly repeats.", "note": "This is one small glass. Its step scatters from glass to glass by 0.6 to 1.2 V, depending on the layer, so only the mean of many is a prediction. A state's shares are as the DFT code divides it among the atoms, and another division would give other shares.", "zero_of_the_shifts": "The blank only adds HfO₂ to HfO₂, which should shift nothing, yet its vacuum step lies 0.26 ± 0.05 V from that of the stack with no layer, for an unknown cause. So the zero of these shifts is unsure by about that much, and those from the blank were mostly more negative than the measured ones. This layer's mean shift is negative from the blank and positive from the stack with no layer, so the calculation doesn't show which way it moves a threshold.", "threshold_shift_of_all_cells_V": {"mean": -0.201, "standard_error": 0.067, "cells": 128, "mean_from_the_stack_with_no_layer": 0.063}, "r2SCAN": {"vacuum_step_hafnia_less_silica_eV": -1.803, "slab_gap_eV": 3.804, "highest_filled_state_shares": {"O": 0.96, "Si": 0.01, "Hf": 0.01, "Ta": 0.01, "Nb": 0.01}, "lowest_empty_state_shares": {"O": 0.34, "Si": 0.0, "Hf": 0.03, "Ta": 0.1, "Nb": 0.53}, "threshold_shift_V": 0.195, "largest_force_left_eV_per_angstrom": 0.052, "dopants": {"Nb": {"effective_coordination_number": 4.45, "oxygen_bond_angstrom": 1.896, "share_of_its_oxygens_on_Si": 0.16, "share_of_its_oxygens_on_Hf": 0.42}, "Ta": {"effective_coordination_number": 4.82, "oxygen_bond_angstrom": 1.915, "share_of_its_oxygens_on_Si": 0.35, "share_of_its_oxygens_on_Hf": 0.2}}, "Si_O_Si_bridges": 43, "oxygens_on_one_Si": 10, "O_O_bonds": 0}, "structure_from_the_learned_potentials": {"cell_angstrom": [10.5, 10.5, 30.0], "elements": "O O O Si O Si O Si O O O Si Si O Si O Si O O Si O O O Si Si O O O Si Si O Si O Si O Si O Si O Si O O Si O Si O O O O Si O O O O O O O O O O Si O Si O Si O O O O O Si O Hf Hf O Hf O O O O O O Hf O Hf Hf O Hf O Hf O O O O O Hf Hf Hf O O Hf O Hf O O O O Hf Hf O O O Hf O O O Hf O O Hf O O O Hf O O O O O O Hf O Hf O O O Hf O O Hf O O Hf O O O Ta O Nb Nb O Nb O O O O O Ta Ta O O O O O Nb O O O Ta O O O", "tags": "1110100110100011111010010000001110010101011001001011010100111100100011102221121221221211112211121112121211212121221211222122212121112122121212211111111111111111111111111111", "positions_angstrom": [[2.782, 5.653, 10.139], [2.4, 3.107, 16.766], [4.63, 0.981, 10.104], [3.048, 6.274, 8.643], [5.759, 5.661, 9.96], [3.704, 4.766, 6.177], [3.866, 1.414, 7.688], [3.185, 9.406, 14.186], [0.641, 7.866, 11.903], [5.513, 8.206, 5.563], [6.714, 5.098, 12.344], [8.765, 9.824, 6.495], [5.03, 0.634, 8.505], [2.208, 0.648, 5.739], [1.076, 9.428, 11.823], [7.699, 9.838, 11.565], [5.65, 7.096, 9.203], [8.585, 7.405, 11.719], [8.491, 1.348, 10.064], [8.962, 6.721, 6.687], [5.24, 5.9, 14.438], [8.94, 5.704, 7.966], [10.147, 10.12, 5.651], [2.786, 4.284, 11.026], [7.987, 1.631, 8.482], [7.657, 6.452, 5.716], [0.04, 3.918, 9.124], [5.44, 9.821, 7.613], [5.764, 9.775, 6.006], [8.961, 4.293, 8.763], [5.522, 1.707, 12.507], [7.229, 8.279, 11.528], [0.52, 1.332, 9.411], [3.611, 1.467, 6.087], [2.461, 5.691, 5.574], [6.473, 6.275, 13.451], [8.666, 0.412, 7.685], [9.013, 10.486, 10.84], [1.766, 6.825, 7.821], [0.668, 10.229, 9.239], [6.324, 6.992, 7.76], [8.228, 4.67, 10.147], [5.106, 2.271, 11.033], [6.371, 1.542, 8.555], [6.106, 6.777, 6.155], [5.336, 7.628, 17.048], [8.414, 3.063, 7.833], [5.112, 5.533, 5.751], [1.725, 9.687, 10.348], [1.471, 6.856, 6.212], [6.465, 8.162, 10.096], [9.718, 9.579, 9.666], [4.819, 0.511, 5.411], [2.143, 3.078, 10.182], [8.879, 8.308, 7.092], [6.4, 3.096, 10.536], [3.632, 4.993, 7.798], [3.628, 3.132, 5.765], [2.242, 9.7, 12.907], [0.006, 2.952, 11.71], [9.902, 7.131, 12.642], [6.205, 7.703, 12.654], [1.202, 9.896, 6.157], [1.726, 8.403, 5.678], [6.744, 4.655, 10.786], [1.096, 9.805, 7.762], [4.09, 7.516, 8.841], [7.354, 10.024, 5.679], [7.192, 1.045, 15.051], [4.188, 3.568, 11.375], [0.575, 2.774, 10.16], [10.402, 6.494, 5.945], [4.015, 9.423, 24.155], [9.272, 9.418, 24.167], [5.162, 0.67, 24.589], [2.915, 9.433, 20.413], [1.622, 4.22, 20.963], [0.235, 2.418, 22.771], [7.746, 6.508, 14.393], [5.487, 5.922, 22.77], [5.158, 4.173, 24.584], [5.727, 0.551, 17.186], [4.011, 5.919, 24.155], [8.018, 2.418, 22.584], [5.386, 0.754, 19.243], [1.353, 0.67, 23.053], [9.309, 4.144, 20.888], [0.524, 7.66, 18.797], [4.073, 2.25, 18.683], [7.917, 5.755, 20.471], [0.238, 9.42, 22.772], [8.013, 5.922, 22.584], [1.53, 0.542, 20.799], [9.79, 9.098, 19.5], [4.235, 7.397, 20.358], [1.348, 7.669, 23.049], [5.357, 3.982, 18.349], [2.829, 2.441, 20.33], [7.127, 7.719, 20.788], [2.722, 0.675, 24.528], [0.306, 0.518, 18.964], [10.415, 7.664, 24.582], [2.93, 5.893, 20.51], [5.157, 7.67, 24.586], [0.84, 0.95, 17.022], [3.997, 0.753, 20.736], [7.976, 0.67, 24.546], [5.721, 7.833, 19.056], [4.012, 2.419, 24.157], [1.104, 2.466, 19.211], [2.76, 5.916, 22.566], [4.422, 9.438, 19.035], [1.349, 4.168, 23.05], [2.766, 9.431, 22.567], [2.589, 10.242, 15.416], [5.493, 9.423, 22.776], [8.05, 2.566, 20.398], [0.159, 4.633, 17.302], [2.718, 4.171, 24.523], [9.27, 2.416, 24.167], [0.233, 5.917, 22.767], [7.767, 8.871, 16.035], [7.972, 7.671, 24.54], [6.603, 4.171, 23.066], [10.414, 4.167, 24.585], [4.049, 4.321, 20.01], [2.765, 2.418, 22.566], [9.29, 0.934, 20.35], [2.718, 7.672, 24.518], [8.931, 3.413, 18.555], [8.178, 9.666, 20.48], [1.675, 9.406, 18.784], [9.267, 5.916, 24.166], [6.784, 0.679, 20.913], [7.972, 4.169, 24.54], [8.022, 9.428, 22.585], [0.15, 4.322, 19.395], [10.419, 0.667, 24.587], [1.626, 7.673, 20.838], [6.607, 0.671, 23.07], [9.646, 6.285, 19.525], [5.492, 2.42, 22.776], [6.602, 7.671, 23.067], [4.119, 5.009, 16.974], [1.09, 2.24, 14.298], [10.251, 10.443, 11.96], [0.435, 3.928, 13.384], [10.281, 7.777, 16.952], [2.007, 1.556, 15.754], [7.448, 0.113, 16.744], [9.371, 3.733, 14.979], [8.63, 4.096, 16.655], [6.391, 5.802, 19.001], [3.514, 7.885, 14.513], [6.552, 2.459, 19.059], [8.857, 0.722, 17.683], [8.418, 5.935, 16.778], [1.922, 4.93, 16.665], [5.442, 1.17, 14.27], [1.406, 4.867, 14.903], [6.809, 3.737, 16.786], [6.793, 4.154, 21.014], [4.068, 1.997, 15.082], [2.466, 6.793, 16.543], [4.263, 6.733, 15.876], [6.997, 9.497, 18.832], [4.721, 10.007, 13.967], [9.922, 7.834, 14.127], [8.904, 7.443, 15.684], [1.72, 5.806, 18.848], [10.052, 5.538, 12.848], [2.006, 4.48, 12.43]]}, "structure_after_r2SCAN": {"cell_angstrom": [10.5, 10.5, 30.0], "elements": "O O O Si O Si O Si O O O Si Si O Si O Si O O Si O O O Si Si O O O Si Si O Si O Si O Si O Si O Si O O Si O Si O O O O Si O O O O O O O O O O Si O Si O Si O O O O O Si O Hf Hf O Hf O O O O O O Hf O Hf Hf O Hf O Hf O O O O O Hf Hf Hf O O Hf O Hf O O O O Hf Hf O O O Hf O O O Hf O O Hf O O O Hf O O O O O O Hf O Hf O O O Hf O O Hf O O Hf O O O Ta O Nb Nb O Nb O O O O O Ta Ta O O O O O Nb O O O Ta O O O", "tags": "1110100110100011111010010000001110010101011001001011010100111100100011102221121221221211112211121112121211212121221211222122212121112122121212211111111111111111111111111111", "positions_angstrom": [[2.774, 5.624, 10.121], [2.151, 3.22, 16.55], [4.639, 0.944, 10.118], [3.048, 6.274, 8.643], [5.755, 5.686, 9.934], [3.704, 4.766, 6.177], [3.866, 1.414, 7.688], [3.15, 9.513, 14.09], [0.644, 7.907, 11.802], [5.513, 8.206, 5.563], [6.667, 5.017, 12.266], [8.765, 9.824, 6.495], [5.03, 0.634, 8.505], [2.208, 0.648, 5.739], [1.05, 9.48, 11.77], [7.675, 9.853, 11.565], [5.64, 7.119, 9.185], [8.553, 7.421, 11.499], [8.472, 1.361, 10.063], [8.962, 6.721, 6.687], [5.059, 5.851, 14.182], [8.94, 5.704, 7.966], [10.147, 10.12, 5.651], [2.763, 4.237, 10.982], [7.987, 1.631, 8.482], [7.657, 6.452, 5.716], [0.04, 3.918, 9.124], [5.44, 9.821, 7.613], [5.764, 9.775, 6.006], [8.961, 4.293, 8.763], [5.528, 1.735, 12.553], [7.198, 8.306, 11.44], [0.466, 1.34, 9.293], [3.611, 1.467, 6.087], [2.461, 5.691, 5.574], [6.365, 6.217, 13.296], [8.666, 0.412, 7.685], [8.981, 10.502, 10.832], [1.766, 6.825, 7.821], [0.626, 10.24, 9.207], [6.324, 6.992, 7.76], [8.205, 4.637, 10.13], [5.089, 2.238, 11.061], [6.371, 1.542, 8.555], [6.106, 6.777, 6.155], [5.202, 7.669, 16.691], [8.414, 3.063, 7.833], [5.112, 5.533, 5.751], [1.706, 9.758, 10.309], [1.471, 6.856, 6.212], [6.415, 8.245, 10.027], [9.69, 9.587, 9.664], [4.819, 0.511, 5.411], [2.148, 3.025, 10.118], [8.879, 8.308, 7.092], [6.334, 3.076, 10.474], [3.632, 4.993, 7.798], [3.628, 3.132, 5.765], [2.192, 9.838, 12.838], [-0.064, 2.876, 11.588], [9.865, 7.131, 12.413], [6.189, 7.675, 12.548], [1.202, 9.896, 6.157], [1.726, 8.403, 5.678], [6.705, 4.619, 10.711], [1.096, 9.805, 7.762], [4.09, 7.516, 8.841], [7.354, 10.024, 5.679], [7.27, 1.106, 14.874], [4.145, 3.523, 11.39], [0.58, 2.74, 10.08], [10.402, 6.494, 5.945], [3.682, 9.451, 23.769], [8.939, 9.446, 23.781], [4.828, 0.698, 24.203], [2.654, 9.459, 20.04], [1.32, 4.267, 20.594], [-0.098, 2.446, 22.384], [7.622, 6.359, 14.266], [5.154, 5.95, 22.384], [4.825, 4.2, 24.198], [5.515, 0.6, 16.631], [3.678, 5.947, 23.768], [7.684, 2.446, 22.198], [5.082, 0.777, 18.778], [1.02, 0.698, 22.666], [8.983, 4.151, 20.523], [0.251, 7.682, 18.56], [3.799, 2.276, 18.279], [7.612, 5.768, 20.097], [-0.095, 9.447, 22.386], [7.68, 5.949, 22.197], [1.25, 0.561, 20.461], [9.483, 9.112, 19.164], [3.931, 7.436, 19.969], [1.014, 7.696, 22.662], [5.112, 4.015, 17.991], [2.555, 2.474, 19.956], [6.826, 7.76, 20.392], [2.388, 0.702, 24.141], [0.042, 0.538, 18.636], [10.082, 7.692, 24.196], [2.664, 5.902, 20.147], [4.824, 7.698, 24.199], [0.669, 0.985, 16.756], [3.714, 0.779, 20.31], [7.643, 0.698, 24.159], [5.452, 7.874, 18.688], [3.679, 2.447, 23.77], [0.816, 2.488, 18.903], [2.427, 5.944, 22.179], [4.147, 9.458, 18.628], [1.016, 4.196, 22.663], [2.433, 9.458, 22.181], [2.557, 10.288, 15.359], [5.16, 9.45, 22.389], [7.741, 2.568, 20.02], [-0.107, 4.63, 16.987], [2.385, 4.199, 24.137], [8.936, 2.443, 23.78], [-0.1, 5.945, 22.38], [7.666, 8.864, 15.753], [7.639, 7.698, 24.154], [6.27, 4.198, 22.68], [10.081, 4.194, 24.198], [3.759, 4.315, 19.673], [2.432, 2.445, 22.18], [8.994, 0.956, 20.046], [2.385, 7.7, 24.131], [8.632, 3.42, 18.202], [7.873, 9.721, 20.114], [1.402, 9.423, 18.462], [8.934, 5.944, 23.78], [6.451, 0.705, 20.519], [7.638, 4.197, 24.154], [7.688, 9.455, 22.198], [-0.153, 4.335, 19.048], [10.086, 0.695, 24.201], [1.335, 7.685, 20.486], [6.274, 0.699, 22.683], [9.369, 6.297, 19.23], [5.159, 2.448, 22.39], [6.269, 7.699, 22.681], [3.905, 5.048, 16.694], [0.984, 2.254, 14.106], [10.218, 10.467, 11.939], [0.276, 3.927, 13.192], [10.169, 7.679, 16.675], [1.904, 1.623, 15.555], [7.338, 0.089, 16.462], [9.21, 3.787, 14.666], [8.38, 4.123, 16.322], [6.087, 5.832, 18.649], [3.43, 7.952, 14.239], [6.294, 2.431, 18.626], [8.706, 0.714, 17.447], [8.192, 5.942, 16.627], [1.68, 5.033, 16.42], [5.362, 1.255, 14.348], [1.184, 4.979, 14.668], [6.547, 3.771, 16.406], [6.465, 4.16, 20.61], [3.883, 2.13, 14.918], [2.322, 6.866, 16.258], [4.092, 6.753, 15.568], [6.717, 9.577, 18.425], [4.688, 10.1, 13.909], [9.766, 7.787, 13.91], [8.759, 7.395, 15.453], [1.449, 5.831, 18.501], [9.978, 5.537, 12.538], [1.924, 4.436, 12.342]]}, "run_times": ["melt and quench of 2 cells with the learned potential PET-MAD, 64 runs (172 atoms): 2,566 to 5,999 s each on 4 vCPUs (AMD EPYC, Intel Xeon).", "r²SCAN relaxation, 128 runs (172 atoms): 135 to 1,030 s each on 16 vCPUs (AMD EPYC, Intel Xeon).", "HSE06 single point, 4 runs (172 atoms): 442 to 1,088 s each on 16 vCPUs (AMD EPYC, Intel Xeon)."]}